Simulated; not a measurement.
{"formula": "Sr3TeSe2", "space_group": "Immm", "property": "band gap under pressure", "method": {"name": "r²SCAN+rVV10, from cells of slightly less and more volume with the shape and atoms relaxed, at 0 K", "program": "dft", "known_error": "In our tests of r²SCAN on nine mostly stiff crystals without moments, the gap's dE/d ln V was on average 1.0 eV from the measured one and its dE/dP 7 meV per GPa, though a soft crystal's error per GPa can be many times that."}, "notes": ["The slopes leave out spin–orbit coupling, which can change them.", "The remaining notes are on the crystal's structure and ground state.", "The gap in r²SCAN+rVV10 is typically 20 to 30% too narrow, by our tests.", "With spin–orbit coupling a gap in r²SCAN+rVV10 is usually too narrow, so it needn't be nearer the real one than the gap without."], "caution": "The crystal's structure or ground state is in some doubt; see the notes after the results.", "structure": {"cell": {"a": 4.504, "b": 6.409, "c": 13.557}, "sites": [["Sr", "2a", 0, 0, 0], ["Sr", "4i", 0, 0, 0.3231], ["Te", "2d", 0.5, 0, 0.5], ["Se", "4j", 0.5, 0, 0.1651]], "relaxed_in": "r²SCAN+rVV10", "starting_structure": "a calculated one from the Alexandria database"}, "values": {"gap_slope_with_pressure_meV_per_GPa": -57.4, "gap_slope_with_log_volume_eV": 2.44, "least_direct_gap_slope_with_log_volume_eV": 1.76, "hydrostatic_bulk_modulus_GPa": 42.5}, "ground_state": {"method": "r²SCAN+rVV10", "program": "dft", "energy_above_hull_meV_per_atom": 22, "band_gap_eV": 2.25, "band_gap_with_spin_orbit_eV": 2.09, "magnetic_order": "none"}, "notes_on_the_results": {"notes": ["With 2% less and more volume (steps of 0.02 in ln V), and the shape and atoms relaxed, the pressure changes by +0.89 and −0.81 GPa, which is a bulk modulus of 42.5 GPa. Each 1% of volume changes a by 0.33%, b by 0.34% and c by 0.33%.", "The r²SCAN+rVV10 gap changes by −50 meV when squeezed and by +48 meV when stretched, so dE/d ln V is 2.44 eV and dE/dP is −57.4 meV per GPa.", "The least direct gap changes by −36 meV when squeezed and by +34 meV when stretched, so its dE/d ln V is 1.76 eV and its dE/dP is −41.3 meV per GPa.", "The remaining notes are on the crystal's structure and ground state.", "Another structure of this formula, one from OQMD in space group P-3m1, lies 7 meV per atom below the crystal."]}, "run_times": {"this_property": ["r²SCAN+rVV10 relaxation in a fixed cell, 6 runs (6 atoms, 192 k-points): from 5 s (1 step) to 9 s (3 steps) on 16 vCPUs (AMD EPYC), summing to 40 s.", "r²SCAN+rVV10 single point with band energies, 3 runs (6 atoms, 48 k-points, bands at 46 k-points): 10 to 11 s each on 4 vCPUs (AMD EPYC), summing to 31 s.", "Together these used 13 vCPU-minutes."]}}